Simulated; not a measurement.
{"formula": "Ca3Ru2O7", "space_group": "Cmc2_1", "property": "lattice thermal conductivity", "of": {"temperature_K": 600}, "method": {"name": "the phonons' Boltzmann equation with three-phonon, four-phonon and isotope scattering but none by electrons or spins, and wave-like tunnelling between branches, on forces from r²SCAN", "program": "The DFT code, phono3py 4.13 and FourPhonon 1.3, with our own scripts for the force constants", "known_error": "In our test on six metals, against the lattice's part in published calculations that have the electrons' scattering, three came within 15% and three were about 2 to 4 times too high, and four carbides and nitrides that we checked for their high values were 4 to 9 times too high."}, "notes": ["The crystal is taken as perfectly ordered, and any mixing of its elements on one kind of site, as in a solid solution, would usually lower the conductivity, and greatly if their masses differ widely.", "The conductivity is a mean over directions, for the perfect lattice as it is at 0 K, whether or not that survives to this temperature.", "The force constants were fitted to the forces in 70 randomly displaced supercells, without the long-range forces of Born charges, which need a gap.", "The forces are those of the ferromagnetic state that was calculated, at 0 K. Heat that the spins carry is left out, and so is their scattering of phonons. That scattering would lower the lattice's part, above all where the spins are disordered.", "In r²SCAN the crystal has no gap, or one of under 0.1 eV. Heat that electrons carry, which is most of a good metal's, is left out, and so is their scattering of phonons. In our test, InAs, InSb and black phosphorus, whose calculated gaps are under 0.1 eV, came within 13% of their measured conductivities. Cu, TiC and θ-TaN came within 15% of the lattice's part in published calculations that have that scattering, but W was 4 times as high. Al was about 2 to 3.5 times as high as published even without it. TiN, HfN, TaC and NbC, which were checked for their high values, were 4 to 9 times as high as published lattice parts.", "The strongest bonds set the cubic forces' share, which says little of a loosely held atom.", "The carriers' medians are weighted by the heat that each mode carries, and that of the free path needn't be the product of the other two. These medians follow whichever modes still carry the heat, so more scattering can raise them.", "Branches are counted from the lowest at each wavevector.", "The phonons' mesh has 294 wavevectors, and a listed mode's share of the heat is that of all its equivalent wavevectors together. The modes nearest Γ also stand for the longer waves that the mesh misses, so their shares, and those of the lowest frequencies, depend on the mesh.", "Tunnelling between branches is in the conductivity, and is left out of the shares of the heat and of the medians. Tunnelling isn't calculated again for any figure in grains, with one isotope or without four-phonon scattering.", "The grains' walls are taken to scatter every phonon.", "The heat capacity and the diffusivity too are the vibrations' alone.", "The supercells' electrons are smeared by 0.2 eV, which weakens any anomaly that comes from the Fermi surface.", "Wavevectors q are in the reciprocal axes of the conventional cell.", "The remaining notes are on the crystal's structure and ground state.", "Without a U, r²SCAN can turn an insulating oxide or halide with moments into a metal.", "r²SCAN can give a metal moments that are too large, or that the real one lacks, and can choose the wrong order."], "caution": "Some of these results are doubtful; see the notes after them.", "structure": {"cell": {"a": 19.454, "b": 5.374, "c": 5.548}, "sites": [["Ca", "4a", 0, 0.2338, 0], ["Ca", "8b", 0.1884, 0.2431, 0.1151], ["Ru", "8b", 0.0988, 0.2526, 0.5595], ["O", "4a", 0, 0.338, 0.5803], ["O", "8b", 0.0806, 0.0519, 0.2602], ["O", "8b", 0.1169, 0.4504, 0.8542], ["O", "8b", 0.1987, 0.1794, 0.5382]], "relaxed_in": "r²SCAN", "starting_structure": "a calculated one from the Materials Project"}, "values": {"conductivity_W_per_m_K": 3.1, "conductivity_by_axis_W_per_m_K": {"a": 3.0, "b": 3.0, "c": 3.4}, "isotopically_pure_conductivity_W_per_m_K": 3.1, "conductivity_in_100_nm_grains_W_per_m_K": 2.6, "lattice_thermal_diffusivity_mm2_per_s": 0.96, "isochoric_heat_capacity_MJ_per_m3_K": 3.23, "heat_carriers": {"median_free_path_nm": 17, "median_speed_km_per_s": 3.4, "median_lifetime_ps": 4.0, "percent_of_heat_capacity_that_carries_half_the_heat": 0.46}, "frequency_below_which_heat_is_carried_cm-1": {"50%": 71, "90%": 210}, "percent_of_heat_by_frequency_cm-1": {"0 to 50": 30, "50 to 100": 42, "100 to 150": 12, "150 to 200": 5, "200 to 250": 4, "250 to 300": 2, "over 300": 5}, "percent_of_heat_by_branch": {"1": 21, "2": 24, "3": 26, "4": 4, "5": 4, "6": 1, "7 to 72": 19}, "modes_that_carry_the_most_heat": [{"branch": 3, "at": "q = (1/3, 0, 1/7)", "equivalent_wavevectors": 4, "frequency_cm-1": 72, "speed_km_per_s": 6.4, "lifetime_ps": 8.3, "percent_of_heat": 4.7}, {"branch": 3, "at": "q = (1/3, 1/7, 0)", "equivalent_wavevectors": 4, "frequency_cm-1": 71, "speed_km_per_s": 6.5, "lifetime_ps": 6.3, "percent_of_heat": 3.8}, {"branch": 3, "at": "q = (0, 0, 1/7)", "equivalent_wavevectors": 2, "frequency_cm-1": 57, "speed_km_per_s": 6.4, "lifetime_ps": 8.6, "percent_of_heat": 3.1}, {"branch": 3, "at": "q = (1/3, 0, 0)", "equivalent_wavevectors": 2, "frequency_cm-1": 43, "speed_km_per_s": 7.3, "lifetime_ps": 12, "percent_of_heat": 3.1}, {"branch": 1, "at": "q = (1/3, 0, 0)", "equivalent_wavevectors": 2, "frequency_cm-1": 22, "speed_km_per_s": 3.8, "lifetime_ps": 43, "percent_of_heat": 3.0}, {"branch": 3, "at": "q = (0, 1/7, 0)", "equivalent_wavevectors": 2, "frequency_cm-1": 55, "speed_km_per_s": 5.9, "lifetime_ps": 8.9, "percent_of_heat": 2.9}, {"branch": 3, "at": "q = (1/3, 1/7, 1/7)", "equivalent_wavevectors": 8, "frequency_cm-1": 96, "speed_km_per_s": 5.4, "lifetime_ps": 3.5, "percent_of_heat": 2.5}, {"branch": 2, "at": "q = (1/3, 0, 0)", "equivalent_wavevectors": 2, "frequency_cm-1": 22, "speed_km_per_s": 3.9, "lifetime_ps": 34, "percent_of_heat": 2.5}], "heat_capacity_weighted_anharmonic_linewidth_percent_of_frequency": 4.2, "cubic_forces_at_classical_thermal_displacements_percent_of_harmonic": 24, "four_phonon_percent_of_heat_carrying_phonons_scattering": 13, "tunnelling_percent_of_conductivity": 26}, "ground_state": {"method": "r²SCAN", "program": "dft", "energy_above_hull_meV_per_atom": 8, "magnetic_order": "ferromagnetic", "kind_of_order_is_decided_in_this_method": false}, "notes_on_the_results": {"notes": ["The conductivity would be 11% higher without four-phonon scattering, and unchanged in the relaxation-time approximation.", "Our own correction for the longest sound waves, which phono3py's mesh samples poorly, gives 12% of the conductivity.", "At 600 K its phonons are strongly damped. Heat then also shifts their frequencies, which is left out, and can change the value by a third or more.", "A separate calculation of its harmonic spectrum, by frozen waves, found no imaginary mode at its own wavevectors.", "The remaining notes are on the crystal's structure and ground state.", "Learned potentials relaxed some other structures of this formula and put them higher, and DFT didn't calculate them, so one may still be lower.", "The magnetic order is undecided, since the lowest states are too close to rank with confidence.", "The ground state leaves out spin–orbit coupling, which is strong on Ru, and can change or remove the moments, and with them the order and any gap."]}, "run_times": {"this_property": ["Drawing of randomly displaced supercells: 3 s on 4 vCPUs (Intel Xeon).", "r²SCAN single point, 74 runs (spin-polarised): from 69 s (72 atoms, 24 k-points) to 5.4 min (120 atoms, 24 k-points) on 16 vCPUs, summing to 3.5 h.", "phono3py and FourPhonon, phonon Boltzmann transport with three-phonon scattering and randomly sampled four-phonon processes, after a fit of force constants to given forces (24 atoms, 294 three-phonon q-points): 7.0 min on 16 vCPUs (AMD EPYC).", "Together these used 58 vCPU-hours."]}}